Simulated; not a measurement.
{"formula": "KScSeS", "space_group": "R3m", "property": "refractive index and optical absorption", "method": {"name": "r²SCAN by independent particles, moved to HSE06's gap, without excitons, local fields, phonons or spin–orbit coupling", "program": "dft", "known_error": "In our tests on 54 crystals with direct gaps over 1.2 eV, it missed the refractive index measured below the gap by 3% on average, while Abbe numbers were about a quarter too high, and absorption near the edge was often only half the measured."}, "notes": ["The onsets share the error of HSE06's gap. In our tests on 150 semiconductors to which it gave 1 to 4 eV, HSE06 missed the measured gap by 0.3 eV on average, and was up to about 1 eV too narrow in ionic ones.", "The remaining notes are on the crystal's structure and ground state.", "The gap in r²SCAN is typically 20 to 30% too narrow, by our tests."], "caution": "Some of these results are doubtful; see the notes after them.", "values": {"refractive_index_at_long_wavelengths": 2.31, "electronic_permittivity": 5.35, "refractive_index_at_589_nm": 2.47, "refractive_index_at_589_nm_by_polarisation": {"across c": 2.55, "along c": 2.31}, "birefringence_at_long_wavelengths": 0.163, "birefringence_at_589_nm": 0.235, "abbe_number": null, "onset_of_direct_absorption_at_1_per_μm_eV": 3.28, "onset_above_band_gap_eV": 0.83, "onset_of_direct_absorption_at_10_per_μm_eV": 3.37, "direct_absorption_at_589_nm_per_μm": 0, "efficiency_of_an_ideal_solar_cell_0.5_μm_thick_by_direct_absorption_percent": 1.7}, "structure": {"cell": {"a": 3.908, "c": 22.232}, "sites": [["K", "3a", 0, 0, 0], ["Sc", "3a", 0, 0, 0.4939], ["Se", "3a", 0, 0, 0.2291], ["S", "3a", 0, 0, 0.7661]], "relaxed_in": "r²SCAN", "starting_structure": "a calculated one from the Open Quantum Materials Database"}, "ground_state": {"method": "r²SCAN", "program": "dft", "energy_above_hull_meV_per_atom": 6, "magnetic_order": "none"}, "notes_on_the_results": {"notes": ["Every transition is moved up by 0.79 eV, which makes the least direct gap 3.28 eV, as in HSE06. The band gap in HSE06 is 2.45 eV, and without phonons nothing is absorbed between the two.", "The transition across r²SCAN's least direct gap, at Γ, is allowed: its Kane energy 2|p|²/m is 1.90 eV, as a mean over polarisations (2.8 across c and 0.04 along c). Several states lie at each end, and the Kane energy is summed over those at one end.", "Some polarisation reaches 1 per μm at 3.28 eV, and at 3.62 eV all of them do, a spread of 0.34 eV. By axis, it is first reached at 3.28 eV across c and 3.62 eV along c.", "Up to 10 eV, the mean ε₂, smoothed by 0.1 eV, has peaks of 7.8 at 3.9 eV, 8.6 at 5.4 eV, 5.0 at 7.1 eV and 4.7 at 8.5 eV.", "The mean index rises by 0.1481 from 656 to 486 nm, for an Abbe number of 10.0, which doesn't count, since with phonons the crystal would absorb some of that light across its indirect gap.", "Sunlight (AM1.5G) offers 6.9 mA/cm² above the band gap of 2.45 eV, of which a film 500 nm thick on a mirror, with no reflection at its front, absorbs 0.9 by direct transitions. With only the radiative loss of a perfect absorber with that gap, a film's efficiency would be 1.7%. With so indirect a gap a real film also absorbs with a phonon's help, as silicon does, and could be far more efficient.", "Spin–orbit coupling, which is left out, narrows the least direct gap by 0.12 eV, and may move the onsets by as much."]}, "run_times": {"this_property": ["HSE06 single point with band energies (4 atoms, 100 k-points, bands at 2 k-points): 7 s on 16 vCPUs (AMD EPYC).", "r²SCAN single point with independent-particle optics (4 atoms, 196 k-points, 45 bands, k·p interpolation between the k-points): 36 s on 4 vCPUs (Intel Xeon).", "r²SCAN single point with independent-particle optics (4 atoms, 196 k-points, 1 k-point for the optics, 13 empty bands): 16 s on 4 vCPUs (Intel Xeon).", "Together these used 5.3 vCPU-minutes."]}}